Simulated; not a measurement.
{"formula": "Tl2CeP2S7", "space_group": "P2_1/c", "property": "the gap and the moments in HISS, a hybrid with two range separations", "method": {"name": "a middle-range hybrid, starting from the crystal as relaxed in r²SCAN+rVV10", "program": "dft", "run_in": "HISS", "in_general": "HISS has exact exchange only at middle range (Lucero et al., 2012). Spin–orbit coupling and zero-point motion are left out. Allowing for those, in our tests it usually beat HSE06 in main-group semiconductors above 1.5 eV (tetrahedral ones mostly within 0.3), copper and silver halides, and wide-gap ionic crystals, though there it stays too narrow. Narrower gaps were too wide, and transition-metal oxides' by up to 3 eV. The DFT code gives the levels and the moments, and our own scripts find the band edges among them.", "caveats": ["Spin–orbit coupling, which is left out, may narrow this gap. In our tests on 202 insulators with thallium, pooled over methods from PBE and r²SCAN to hybrids and G₀W₀, it took 0.15 eV off the gap in the median, and up to 1.0.", "The authors of HISS fitted its three parameters partly to the band gaps of a small set of solids, and this crystal may have been among them."]}, "notes": ["The DFT code calculated the crystal as relaxed in r²SCAN+rVV10, with no atom moved and in its magnetic order, in HISS, which has exact exchange only at middle range, on PBE: at most 36%, where two electrons are 0.8 Å apart, and none where they meet or are far apart."], "values": {"band_gap_by_HISS_in_eV": 3.56, "excess_of_the_least_direct_gap_over_the_band_gap_by_HISS_in_eV": 0}, "structure": {"cell": {"a": 9.219, "b": 6.714, "c": 20.46, "beta": 107.95}, "sites": [["Tl", "4e", 0.1782, 0.0152, 0.3145], ["Tl", "4e", 0.2465, 0.5153, 0.4907], ["Ce", "4e", 0.3373, 0.0277, 0.6514], ["P", "4e", 0.034, 0.0074, 0.453], ["P", "4e", 0.4312, 0.5121, 0.334], ["S", "4e", 0.0494, 0.2445, 0.6005], ["S", "4e", 0.0734, 0.7484, 0.0997], ["S", "4e", 0.2178, 0.0003, 0.7661], ["S", "4e", 0.2622, 0.0229, 0.4885], ["S", "4e", 0.4111, 0.0577, 0.2175], ["S", "4e", 0.4486, 0.7458, 0.3994], ["S", "4e", 0.4758, 0.2376, 0.8935]], "relaxed_in": "r²SCAN+rVV10", "starting_structure": "a measured one from the Crystallography Open Database"}, "notes_on_the_results": {"notes": ["Band gap (HISS): 3.56 eV, direct, at Γ. Both edges belong to the majority spin. Spin–orbit coupling, which is left out, may narrow this gap. In our tests on 202 insulators with thallium, pooled over methods from PBE and r²SCAN to hybrids and G₀W₀, it took 0.15 eV off the gap in the median, and up to 1.0. r²SCAN+rVV10's own gap is 0.92 eV, from a point near k = (0.17, 0.33, 0) to the zone-boundary point k = (0.5, 0, 0), and its least direct gap within one spin is 0.94 eV. Here k is in the reciprocal axes of the conventional cell.", "Moments in HISS: Ce 0.99 (0.99 before) μB, with a net moment of 1.00 μB per formula unit."]}, "run_times": {"this_calculation": ["HISS single point with band energies, with its SCF unconverged (48 atoms, 4 k-points, bands at 7 k-points, spin-polarised): 3.0 min on 32 vCPUs (AMD EPYC).", "HISS single point with band energies (48 atoms, 4 k-points, bands at 7 k-points, spin-polarised): 1.8 h on 32 vCPUs (AMD EPYC).", "Together these used 59 vCPU-hours."]}}